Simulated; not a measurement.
{"material": "Pm-3m LaPd₃(110) on Pm-3n Mo₃Ge(110)", "family": "joints between two conductors", "design": {"substrate": "Mo3Ge", "film": "LaPd3", "fit": 1}, "method": "One abrupt interface between two stoichiometric slabs in vacuum, at 0 K, with the film strained to the substrate. Indices are on the axes of each space group's standard setting. Each crystal was relaxed beforehand in r²SCAN+rVV10 in VASP. The learned potential PET-MAD ranked its faces and endings, and with D3 chose the arrangement, and but for magnetic metals and some other magnets set the film's thinning and inner displacements and each slab's far face, which DFT holds as they are. r²SCAN+rVV10 in our DFT code (PAW, 480 eV, dipole correction) relaxed up to 6 Å on each side of the interface, and the same atoms of each slab alone, for up to three pairs of endings. The values are those of the pair with the highest work of separation less the cost of its two cuts, which is the potential's less what the bare slabs gain in DFT.", "check_against_measurements": {"summary": "The works were compared with published values for 30 pairs. The 6 pairs of solid elements, whose values rest on estimated surface energies, were 0.27 J/m² off (root mean square), but the 24 of a metal on a carbide, nitride or boride, mostly measured as liquid drops and then raised by 28% (the median by which the solid metals' calculated surface energies exceed their liquids' measured surface tensions), were 1.3 J/m² too high on average, and their differences hardly beat predicting none (1.15 against 1.26 J/m²). The work functions of 41 faces, nearly all of elements, were 0.31 eV off, and 0.11 eV too low on average. Works between other compounds, and the distance, are unchecked. About a fifth of the library was added after this comparison: most of its magnets, ordered alloys and semimetals, every crystal of over 24 atoms, and those with Pr, Nd or a noble gas.", "properties": {"work of separation": {"bar": "missed, with an error in a change of 1.18 J/m², against a bar of 0.45 and 1.44 for predicting no change", "least_change_taken_as_resolved": "1.45 J/m²"}, "contact potential": {"bar": "missed, with an error in a change of 0.41 eV, against a bar of 0.30 and 0.82 for predicting no change", "least_change_taken_as_resolved": "0.45 eV"}}}, "warnings": ["Nothing tests how far the two crystals would react in time, or whether this interface could be grown. Other faces, endings or oxygen contents can give very different values."], "substrate": {"formula": "Mo3Ge", "space_group": "Pm-3n", "lattice_lengths_A": [4.932, 4.932, 4.932], "face": "(110)", "cells_in_the_ending": 1, "outer_planes_before_relaxing": "Mo₂, Mo₂ at 0.9 Å, Mo₂ at 1.7 Å, Ge₂ at 2.6 Å", "on_the_relaxed_bare_face": "each element's outermost atom lies at a depth of 0.0 Å for Mo and 2.6 Å for Ge", "bare_work_function_eV": 3.98}, "film": {"formula": "LaPd3", "space_group": "Pm-3m", "lattice_lengths_A": [4.184, 4.184, 4.184], "face": "(110)", "cells_in_the_ending": 1, "outer_planes_before_relaxing": "Pd₂, LaPd at 1.5 Å, Pd₂ at 3.0 Å", "on_the_relaxed_bare_face": "each element's outermost atom lies at a depth of 0.0 Å for Pd and 1.2 Å for La", "note": "The lattice lengths are the unstrained crystal's, and the bare levels the strained film's.", "bare_work_function_eV": 4.29}, "fit": "3 cells of LaPd₃(110) on 2 of Mo₃Ge(110), with [1-11] along [1-10], in 68.8 Å² and 112 atoms; the film is strained by −3.8% and −3.8% in the plane and +4.8% along its normal", "values": {"work_of_separation_J_per_m2": 4.27, "shortest_distance_across_A": 2.59, "contact_potential_eV": 0.31}, "standard_errors": {}, "definitions": {"work_of_separation_J_per_m2": "The energy to part the interface into two relaxed slabs, with the film still strained.", "shortest_distance_across_A": "The shortest distance between an atom of the substrate and one of the film.", "contact_potential_eV": "The film's work function less the substrate's, on the bare faces that join."}, "search": ["the learned potential PET-MAD, with D3's dispersion, relaxed 80 placings of 9 pairs of endings, and has a work of separation of 4.50 J/m² for this one", "Mo₃Ge ends, before relaxing and in one cell of its face, in Mo₂, Mo₂ at 0.9 Å, Mo₂ at 1.7 Å, Ge₂ at 2.6 Å", "LaPd₃ ends, before relaxing and in one cell of its face, in Pd₂, LaPd at 1.5 Å, Pd₂ at 3.0 Å"], "other_endings": ["in the same DFT with LaPd₃ ending in Pd, LaPd at 1.5 Å, Pd₂ at 3.0 Å (the cut goes through a plane of Pd₂, and leaves it partly filled, with Pd), which ranks 0.53 J/m² behind: contact potential −0.51 eV and work of separation 3.65 J/m², with a bare work function of 3.47 eV for LaPd₃ and Pd–Mo nearest across (its joined cell's furthest atom, of Pd, moved 2.54 Å; less sure, for a rearranged joined cell)", "in the same DFT with Mo₃Ge ending in Ge, Mo₂ at 0.9 Å, Mo₂ at 1.7 Å, Mo₂ at 2.6 Å (the cut goes through a plane of Ge₂, and leaves it partly filled, with Ge), which ranks 0.62 J/m² behind: contact potential −0.31 eV and work of separation 3.64 J/m², with a bare work function of 4.60 eV for Mo₃Ge and Pd–Ge nearest across (its joined cell's furthest atom, of Pd, moved 2.08 Å; less sure, for a rearranged joined cell)"], "bonding": "shortest distance across 2.59 Å (Pd–Mo, the film's atom first); contacts within 1.17 times their covalent radii and 0.7 Å of both atoms' shortest: Pd–Mo 42.2 per nm² at 2.59–3.29 Å, La–Mo 4.4 per nm² at 3.18–3.71 Å", "structure": {"cell_A": [[0.0, 6.975, 0.0], [-9.864, 0.0, 0.0], [0.0, 0.0, 38.4]], "symbols": "Ge Ge Mo Mo Mo Mo Mo Mo Ge Ge Mo Mo Mo Mo Mo Mo Ge Ge Mo Mo Mo Mo Mo Mo Ge Ge Mo Mo Mo Mo Mo Mo Ge Ge Mo Mo Mo Mo Mo Mo Ge Ge Mo Mo Mo Mo Mo Mo Ge Ge Mo Mo Mo Mo Mo Mo Ge Ge Mo Mo Mo Mo Mo Mo La Pd Pd Pd La Pd Pd Pd La Pd Pd Pd La Pd Pd Pd La Pd Pd Pd La Pd Pd Pd La Pd Pd Pd La Pd Pd Pd La Pd Pd Pd La Pd Pd Pd La Pd Pd Pd La Pd Pd Pd", "substrate_atoms": 64, "positions_from_the_learned_potential_A": [[-4.93, 6.94, 6.67], [-2.46, 3.52, 6.67], [-2.46, 6.22, 7.42], [-4.93, 4.24, 7.42], [-3.7, 1.75, 8.33], [-1.23, 1.74, 8.33], [-2.46, 4.42, 9.15], [-4.93, 6.04, 9.15], [-4.93, 3.49, 10.03], [-2.46, 0.0, 10.03], [-2.46, 2.61, 10.88], [-4.93, 0.88, 10.88], [-3.7, 5.23, 11.75], [-1.23, 5.23, 11.75], [-2.47, 0.87, 12.62], [-4.93, 2.62, 12.62], [-4.93, 0.0, 13.5], [-2.47, 3.49, 13.5], [-2.46, 6.08, 14.36], [-4.94, 4.38, 14.36], [-3.7, 1.75, 15.23], [-1.24, 1.74, 15.24], [-2.47, 4.33, 16.11], [-4.92, 6.13, 16.1], [-4.91, 3.46, 16.93], [-2.5, 0.03, 16.92], [-2.5, 2.53, 17.94], [-4.91, 0.94, 17.93], [-3.67, 5.21, 18.67], [-1.21, 5.23, 18.43], [-2.27, 0.5, 19.53], [-5.31, 2.9, 19.54], [-9.86, 6.94, 6.67], [-7.4, 3.52, 6.67], [-7.39, 6.22, 7.42], [-9.86, 4.24, 7.42], [-8.63, 1.75, 8.33], [-6.16, 1.74, 8.33], [-7.4, 4.42, 9.15], [-9.86, 6.04, 9.15], [-9.86, 3.49, 10.03], [-7.39, 0.0, 10.03], [-7.39, 2.61, 10.88], [-9.86, 0.88, 10.88], [-8.63, 5.23, 11.75], [-6.16, 5.23, 11.75], [-7.4, 0.87, 12.62], [0.0, 2.62, 12.62], [0.0, 0.0, 13.5], [-7.4, 3.49, 13.5], [-7.39, 6.08, 14.35], [-0.0, 4.38, 14.35], [-8.63, 1.74, 15.22], [-6.16, 1.75, 15.24], [-7.4, 4.34, 16.1], [-9.86, 6.12, 16.09], [-9.85, 3.46, 16.89], [-7.42, 0.03, 16.88], [-7.43, 2.57, 17.91], [-9.85, 0.91, 17.9], [-8.62, 5.23, 18.65], [-6.15, 5.26, 18.46], [-7.31, 0.58, 19.41], [-0.26, 2.86, 19.41], [-8.79, 5.14, 31.73], [-7.15, 0.48, 31.48], [-9.63, 0.45, 30.19], [-7.94, 2.84, 30.2], [-7.15, 0.48, 28.55], [-8.79, 5.13, 28.66], [-7.97, 2.81, 27.04], [-9.62, 0.48, 27.04], [-8.79, 5.13, 25.49], [-7.14, 0.48, 25.51], [-9.64, 0.47, 23.97], [-7.94, 2.82, 23.97], [-7.16, 0.48, 22.54], [-8.82, 5.14, 22.4], [-7.86, 2.89, 20.8], [-9.65, 0.37, 20.75], [-2.21, 0.49, 31.73], [-0.57, 2.81, 31.48], [-3.06, 2.78, 30.19], [-1.37, 5.16, 30.2], [-0.57, 2.81, 28.55], [-2.22, 0.48, 28.66], [-1.39, 5.14, 27.04], [-3.04, 2.8, 27.04], [-2.23, 0.48, 25.5], [-0.58, 2.81, 25.51], [-3.05, 2.83, 23.95], [-1.43, 5.16, 23.97], [-0.55, 2.8, 22.54], [-2.26, 0.54, 22.3], [-1.32, 5.16, 21.01], [-2.95, 2.84, 20.75], [-5.5, 2.81, 31.73], [-3.86, 5.13, 31.48], [-6.34, 5.1, 30.19], [-4.66, 0.51, 30.2], [-3.86, 5.13, 28.55], [-5.5, 2.81, 28.66], [-4.68, 0.49, 27.04], [-6.33, 5.13, 27.04], [-5.48, 2.81, 25.5], [-3.86, 5.13, 25.49], [-6.3, 5.1, 23.97], [-4.65, 0.47, 23.95], [-3.87, 5.14, 22.3], [-5.43, 2.74, 22.3], [-4.7, 0.46, 20.7], [-6.47, 5.12, 21.03]], "relaxed_positions_A": [[-4.93, 6.94, 6.67], [-2.46, 3.52, 6.67], [-2.46, 6.22, 7.42], [-4.93, 4.24, 7.42], [-3.7, 1.75, 8.33], [-1.23, 1.74, 8.33], [-2.46, 4.42, 9.15], [-4.93, 6.04, 9.15], [-4.93, 3.49, 10.03], [-2.46, 0.0, 10.03], [-2.46, 2.61, 10.88], [-4.93, 0.88, 10.88], [-3.7, 5.23, 11.75], [-1.23, 5.23, 11.75], [-2.47, 0.87, 12.62], [-4.93, 2.62, 12.62], [-4.93, 0.0, 13.5], [-2.47, 3.49, 13.5], [-2.47, 6.09, 14.37], [-4.93, 4.37, 14.37], [-3.7, 1.75, 15.23], [-1.23, 1.74, 15.23], [-2.48, 4.31, 16.14], [-4.9, 6.15, 16.12], [-4.92, 3.46, 16.98], [-2.47, 0.03, 16.95], [-2.49, 2.53, 18.0], [-4.9, 0.95, 17.98], [-3.66, 5.23, 18.68], [-1.18, 5.24, 18.48], [-2.28, 0.51, 19.59], [-5.37, 2.91, 19.62], [-9.86, 6.94, 6.67], [-7.4, 3.52, 6.67], [-7.39, 6.22, 7.42], [-9.86, 4.24, 7.42], [-8.63, 1.75, 8.33], [-6.16, 1.74, 8.33], [-7.4, 4.42, 9.15], [-9.86, 6.04, 9.15], [-9.86, 3.49, 10.03], [-7.39, 0.0, 10.03], [-7.39, 2.61, 10.88], [-9.86, 0.88, 10.88], [-8.63, 5.23, 11.75], [-6.16, 5.23, 11.75], [-7.4, 0.87, 12.62], [0.0, 2.62, 12.62], [0.0, 0.0, 13.5], [-7.4, 3.49, 13.5], [-7.39, 6.09, 14.35], [0.0, 4.38, 14.36], [-8.63, 1.75, 15.22], [-6.15, 1.76, 15.23], [-7.4, 4.33, 16.12], [-9.84, 6.14, 16.1], [-9.86, 3.47, 16.91], [-7.38, 0.03, 16.89], [-7.42, 2.56, 17.95], [-9.85, 0.93, 17.94], [-8.6, 5.25, 18.62], [-6.12, 5.28, 18.5], [-7.3, 0.6, 19.45], [-0.26, 2.87, 19.46], [-8.84, 5.11, 31.82], [-7.2, 0.46, 31.56], [-9.69, 0.43, 30.27], [-8.0, 2.81, 30.28], [-7.2, 0.46, 28.63], [-8.85, 5.1, 28.74], [-8.02, 2.79, 27.12], [-9.67, 0.45, 27.12], [-8.85, 5.1, 25.58], [-7.19, 0.45, 25.59], [-9.7, 0.45, 24.05], [-7.98, 2.8, 24.02], [-7.21, 0.44, 22.63], [-8.91, 5.12, 22.46], [-7.91, 2.81, 20.94], [-9.68, 0.33, 20.76], [-2.26, 0.46, 31.82], [-0.63, 2.78, 31.56], [-3.11, 2.75, 30.27], [-1.42, 5.14, 30.28], [-0.63, 2.78, 28.63], [-2.27, 0.46, 28.74], [-1.44, 5.11, 27.12], [-3.1, 2.78, 27.12], [-2.28, 0.46, 25.6], [-0.64, 2.79, 25.58], [-3.11, 2.79, 24.01], [-1.5, 5.14, 24.03], [-0.61, 2.76, 22.61], [-2.31, 0.5, 22.37], [-1.42, 5.15, 21.07], [-2.99, 2.79, 20.79], [-5.55, 2.79, 31.82], [-3.91, 5.11, 31.56], [-6.4, 5.08, 30.27], [-4.71, 0.49, 30.28], [-3.91, 5.11, 28.63], [-5.56, 2.78, 28.74], [-4.73, 0.46, 27.12], [-6.38, 5.1, 27.12], [-5.54, 2.78, 25.6], [-3.91, 5.1, 25.55], [-6.35, 5.07, 24.03], [-4.7, 0.45, 24.02], [-3.95, 5.12, 22.37], [-5.46, 2.71, 22.37], [-4.72, 0.47, 20.74], [-6.58, 5.09, 21.06]], "largest_force_eV_per_A": 0.061}, "run_times": ["structure search with the learned potential PET-MAD and D3 (112 atoms): 251 s on 16 vCPUs (AMD EPYC).", "r²SCAN+rVV10 relaxation of a slab in our DFT code, 7 runs (48 to 112 atoms): 52 to 729 s each on 16 vCPUs (Intel Xeon).", "r²SCAN+rVV10 single point of a slab in our DFT code, 3 runs (112 atoms): 187 to 240 s each on 60 vCPUs (Intel Xeon).", "r²SCAN+rVV10 single point of a slab in our DFT code, 4 runs (48 to 64 atoms): 68 to 154 s each on 16 vCPUs (AMD EPYC, Intel Xeon)."]}